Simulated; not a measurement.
{"formula": "Mg3RhBi", "space_group": "Pmma", "property": "optical response and colour of a metal", "method": {"name": "r²SCAN", "program": "dft", "known_error": "In our tests on 21 metals, its reflectance near 633 nm missed the measured one by 4 percentage points in the median, but by 19 to 28 in copper, TiN and AuAl₂, and in an earlier test by 38 in VN."}, "notes": ["The spectrum is that of independent particles, without local fields or spin–orbit coupling. The free electrons' damping isn't calculated, but taken as 0.1 eV. The transitions between bands are smeared by 0.1 eV, and their lifetimes, which would smooth peaks and dips, are left out.", "A reflectance is a flat surface's at normal incidence, and the colour is that of its mirror reflection in daylight. They and ε are means over polarisations. The film is free-standing and has that mean ε, and the sunlight is AM1.5G. The sphere is far smaller than the wavelength, and a value for a range is a mean over photon energy. The dip is the lowest clear local minimum from 390 to 750 nm, and its place is only rough.", "The lowest plasmon is taken as the first energy at which ε₁ rises through zero with an ε₂ under 2, or under 5 if that zero is sharp. The strongest peak of energy loss can lie far higher. Over 8 eV ε₁ often grazes zero, so the plasmon can be many eV wide, and another zero could have counted. Its energy hasn't been tested against measurement."], "values": {"unscreened_plasma_energy_of_free_electrons_eV": 5.01, "least_unscreened_plasma_energy_over_polarisations_eV": 4.1, "polarisation_of_plasmon_and_onset": "along b", "lowest_plasmon_eV": 12.87, "interband_onset_eV": null, "reflectance_percent": {"450 nm": 54, "550 nm": 51, "633 nm": 54, "650 nm": 55}, "permittivity_at_633_nm": {"ε1": -3.5, "ε2": 17}, "dip_in_reflectance": {"wavelength_nm": 520, "reflectance_percent": 50}, "interband_ε2": {"0.5 eV": 41, "0.75 eV": 25, "1 eV": 16, "1.25 eV": 19, "1.5 eV": 19, "2 eV": 16, "3 eV": 15, "5 eV": 5.8}, "plasmonic_quality_−ε1/ε2_at_633_nm": 0.2, "colour_CIELAB": {"L*": 77, "a*": 3, "b*": -2, "C*": 4}, "sunlight_absorbed_by_an_opaque_piece_percent": 39, "daylight_through_a_10_nm_film_percent": 27, "width_of_hyperbolic_range_eV": 0.0, "absorption_of_a_small_sphere_in_water_um2_per_um3": {"400 to 700 nm": 16, "700 to 1350 nm": 6.3}, "mean_interband_ε2_from_800_to_2500_nm": 22}, "structure": {"cell": {"a": 8.648, "b": 3.133, "c": 7.999}, "sites": [["Mg", "2e", 0.25, 0, 0.0419], ["Mg", "4i", 0.0359, 0, 0.7329], ["Rh", "2b", 0, 0.5, 0], ["Bi", "2f", 0.25, 0.5, 0.4697]], "relaxed_in": "r²SCAN", "starting_structure": "a calculated one from the Alexandria database"}, "ground_state": {"method": "r²SCAN", "program": "dft", "energy_above_hull_meV_per_atom": 107, "magnetic_order": "none"}, "notes_on_the_results": {"notes": ["The free electrons' plasma energy is 5.01 eV (4.5 along a, 6.2 along b and 4.1 along c). The plasmon is given for light polarised along b, where the crystal conducts best. That polarisation's ε₁ first rises through zero at 2.12 eV, but with an ε₂ of 12 that is too damped to count as a plasmon. The lowest zero that is sharp, or has little loss, is the plasmon at 12.87 eV.", "For light polarised along b, the ε₂ of the transitions between bands is already over 1 at 0.3 eV, the lowest energy that is looked at, so no onset is given. A clear window, in which it stays under 1 just above the plasmon, is looked for only where the plasmon lies under 5 eV.", "At 633 nm, by axis, ε is 0.21 + 16i along a, −2.2 + 12i along b and −8.4 + 23i along c. Depending on the polarisation, it reflects 49% along a, 49% along b and 64% along c, a contrast of 14 points by the unrounded values.", "The absorption of a small sphere of it in water has no strong, clear peak between 0.5 and 5 eV, but rises to 88 μm² per μm³ by 5 eV. The sphere's plasmon needs ε₁ near −3.5 and a small ε₂.", "From 1.95 eV to 2.87 eV, ε₁ is negative for one polarisation and positive for another, and that is the widest of several such stretches. But to count as hyperbolic it has to be larger in size than ε₂ in both, and no such range is 0.05 eV wide. Within that stretch it comes nearest at 2.44 eV, where ε is 2.7 + 16i along a, 1.6 + 15i along b and −4.6 + 16i along c."]}, "run_times": {"this_property": ["r²SCAN single point with independent-particle optics (10 atoms, 288 k-points, 144-point k-mesh for the optics, 136 bands, k·p interpolation between the k-points): 2.4 min on 4 vCPUs (AMD EPYC)."]}}